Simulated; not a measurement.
{"formula": "MgZrIrIn", "space_group": "F-43m", "property": "Raman spectrum", "method": {"name": "harmonic modes at Γ, from force constants, Born charges and Raman tensors by perturbation theory in r²SCAN, with Placzek's formula for a powder's areas at 532 nm and 300 K, off resonance", "program": "The DFT code, with our own scripts for the modes, their symmetries and their areas", "known_error": "In our tests on 40 insulators, half of 110 measured Raman lines were met within 1.4%, and nine in ten within 7%; the line of largest area was the one that is measured strongest in 8 of 10 crystals (whose spectra we took from memory), and no efficiency was set against a measured one."}, "notes": ["Strongest means of largest area. Widths aren't calculated, and a narrow line may stand taller.", "Stability away from Γ wasn't calculated.", "The values leave out spin–orbit coupling.", "The remaining notes are on the crystal's structure and ground state.", "In an intermetallic compound, boride, carbide or silicide of a transition metal, the gap in r²SCAN can be too wide as well as too narrow."], "caution": "Some of these results are doubtful; see the notes after them.", "structure": {"cell": {"a": 6.596}, "sites": [["Mg", "4a", 0, 0, 0], ["Zr", "4c", 0.25, 0.25, 0.25], ["Ir", "4b", 0.5, 0.5, 0.5], ["In", "4d", 0.75, 0.75, 0.75]], "relaxed_in": "r²SCAN", "starting_structure": "a calculated one from the Open Quantum Materials Database"}, "values": {"lines_allowed_by_symmetry": 3, "strongest_line_cm-1": 174, "strongest_line_percent_of_area": 71, "strongest_line_efficiency_1e-9_per_cm_per_sr": 6600, "total_efficiency_1e-9_per_cm_per_sr": 9400, "lines": [{"frequency_cm-1": 128, "symmetry": "T2", "area_percent_of_strongest": 42, "kinetic_energy_and_motion": "Ir 53%, In 28%"}, {"frequency_cm-1": 174, "symmetry": "T2", "area_percent_of_strongest": 100, "kinetic_energy_and_motion": "Zr 53%, In 41%"}, {"frequency_cm-1": 294, "symmetry": "T2", "area_percent_of_strongest": "<1", "kinetic_energy_and_motion": "Mg 79%, Zr 17%"}], "optical_modes_by_where_symmetry_allows_them": {"Raman and infrared": "3T2"}, "mean_electronic_permittivity": 18.6}, "ground_state": {"method": "r²SCAN", "program": "dft", "energy_above_hull_meV_per_atom": 28, "magnetic_order": "none"}, "notes_on_the_results": {"notes": ["With a least direct gap of only 1.53 eV in r²SCAN, the Raman strengths are rough, and in our test a gap of 1.2 eV gave ZnO the wrong strongest line. They grow fast as a gap narrows, so any error in the gap shows in them, and a laser of 2.33 eV that is near the real gap, or above it, gives other strengths, by resonance.", "Polar modes are given at their transverse frequencies, with only the Raman area that is scattered within about 15 cm⁻¹ of those. Their longitudinal and oblique waves scatter at other frequencies, up to 300 cm⁻¹, and are left out of the lines, the total and the shares."]}, "run_times": {"this_property": ["r²SCAN DFPT Γ-point phonons, permittivity and Born charges with their ground state (4 atoms, 6×6×6 k-mesh, further k-points of its own for the field's response): 15 s on 4 vCPUs (AMD EPYC).", "r²SCAN DFPT Raman tensors and χ⁽²⁾ with their ground state (4 atoms, 5×5×5 k-mesh, 7×7×7 k-mesh for the density and further k-points of its own for the field's response): 46 s on 16 vCPUs (Intel Xeon).", "Together these used 13 vCPU-minutes."]}}